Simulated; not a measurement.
{"formula": "AgGaP2S6", "space_group": "Pbca", "property": "electric field gradients and quadrupole couplings", "method": {"name": "r²SCAN+rVV10", "program": "dft", "known_error": "In our tests on 74 crystals, 83 quadrupole couplings of various elements lay typically 10% from the measured ones, and within 25% four times in five, though small ones can be far off."}, "notes": ["The gradients are for atoms at rest. Vzz is the tensor's principal value of largest size. A coupling is the size of eQVzz/h, for the isotope's tabulated quadrupole moment Q (Stone, IAEA, INDC(NDS)-0833, 2021). A site's number counts its element's sites in the structure's order.", "The remaining notes are on the crystal's structure and ground state.", "r²SCAN+rVV10 puts Cu's and Ag's filled d levels too high, so such a compound's gap is typically 0.6 to 1.1 eV too narrow, and can close."], "caution": "Some of these results are doubtful; see the notes after them.", "values": {"sites": {"Ag": {"Vzz_1e21_V_per_m2": -6.38, "asymmetry": 0.83}, "Ga": {"Vzz_1e21_V_per_m2": -3.38, "asymmetry": 0.63, "Vzz_axis": "at 26° to its shortest bond (to S)", "isotope": "69Ga", "quadrupole_coupling_size_MHz": 14.0, "highest_NQR_line_MHz": 7.44}, "P1": {"Vzz_1e21_V_per_m2": -2.78, "asymmetry": 0.44}, "P2": {"Vzz_1e21_V_per_m2": -2.15, "asymmetry": 0.7}, "S1": {"Vzz_1e21_V_per_m2": -17.5, "asymmetry": 0.93, "isotope": "33S", "quadrupole_coupling_size_MHz": 29.3, "highest_NQR_line_MHz": 16.6}, "S2": {"Vzz_1e21_V_per_m2": -17.7, "asymmetry": 0.83, "isotope": "33S", "quadrupole_coupling_size_MHz": 29.6, "highest_NQR_line_MHz": 16.4}, "S3": {"Vzz_1e21_V_per_m2": 15.8, "asymmetry": 0.75, "isotope": "33S", "quadrupole_coupling_size_MHz": 26.6, "highest_NQR_line_MHz": 14.5}, "S4": {"Vzz_1e21_V_per_m2": 17.7, "asymmetry": 0.44, "isotope": "33S", "quadrupole_coupling_size_MHz": 29.8, "highest_NQR_line_MHz": 15.4}, "S5": {"Vzz_1e21_V_per_m2": 17.6, "asymmetry": 0.41, "isotope": "33S", "quadrupole_coupling_size_MHz": 29.6, "highest_NQR_line_MHz": 15.2}, "S6": {"Vzz_1e21_V_per_m2": -17.6, "asymmetry": 0.79, "isotope": "33S", "quadrupole_coupling_size_MHz": 29.5, "highest_NQR_line_MHz": 16.2}}}, "structure": {"cell": {"a": 7.222, "b": 11.534, "c": 21.691}, "sites": [["Ag", "8c", 0.1818, 0.1197, 0.0202], ["Ga", "8c", 0.2294, 0.6398, 0.8423], ["P", "8c", 0.0388, 0.5947, 0.3428], ["P", "8c", 0.2357, 0.1241, 0.4142], ["S", "8c", 0.0215, 0.2429, 0.6918], ["S", "8c", 0.0479, 0.2287, 0.3704], ["S", "8c", 0.124, 0.5388, 0.9287], ["S", "8c", 0.1594, 0.6833, 0.4932], ["S", "8c", 0.1727, 0.0124, 0.1199], ["S", "8c", 0.1747, 0.4997, 0.2757]], "relaxed_in": "r²SCAN+rVV10", "starting_structure": "a guess, made by putting other elements into another crystal's structure, and relaxing or resizing it with learned potentials"}, "ground_state": {"method": "r²SCAN+rVV10", "program": "dft", "energy_above_hull_meV_per_atom": 0, "magnetic_order": "none"}, "notes_on_the_results": {"notes": ["By Löwdin's projections, Ga's p orbital along the axis of Vzz holds 0.57 electrons, and the two across it 0.55 each on average. These counts move charge from anions to cations, so they compare only between sites with like neighbours, and to about 0.03 electron. In our tests an imbalance of under 0.2 electron followed the gradient poorly.", "Where the asymmetry is near 1, Vzz's sign and axis say little."]}, "run_times": {"this_property": ["r²SCAN+rVV10 single point with electric field gradients (80 atoms, 24 k-points): 2.6 min on 16 vCPUs (Intel Xeon).", "r²SCAN+rVV10 single point (80 atoms, 24 k-points): 3.5 min on 16 vCPUs (Intel Xeon).", "Together these used 99 vCPU-minutes."]}}